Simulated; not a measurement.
{"formula": "Ni3Pt4Si", "space_group": "I4/mmm", "property": "orbital make-up of the electronic states", "method": {"name": "r²SCAN, with Löwdin's projections of the states", "program": "our DFT code", "known_error": "In our tests on 61 crystals, our DFT code and VASP agreed within 0.05 eV on a centre and 1 point on a share nine times in ten, but another choice of orbitals often changes a share by 10 to 60% of itself, and typically moves a centre by 0.1 eV, or by 0.3 for an early metal's d and 0.7 for a metal's p."}, "notes": ["Our DFT code projects the states on free atoms' orbitals, made orthogonal by Löwdin's method, and our own script averages over energy, so counts and shares are approximate.", "A shell's centre is the mean energy of the middle 80% of its filled states, over all its element's atoms, and its marks are the means around their 10% and 90% points. Its count includes its share of the bonds, so a formally empty shell has one too.", "Energies are from the Fermi level, and states are counted down to −12 eV, or −17 for Si 3p. A shell may have gaps between its marks, so its centre is a mean and needn't be a level. Weight in a distant band can pull a mark far out, and the centre too.", "Densities of states are of both spins, and are converged to about 5%, except beside narrow peaks and in dips. Those at the Fermi level are averaged over about 0.1 eV, so beside a steep edge they take in its tail.", "The rest of the states lies in shells that aren't named, such as most elements' outer s, or in no orbital, as between the atoms. Most metals' empty p shells aren't projected on, so their neighbours' counts and shares take in part of that weight.", "These states are calculated without spin–orbit coupling, which would split Pt 5d.", "The remaining notes are on the crystal's structure and ground state.", "r²SCAN can give a metal moments that are too large, or that the real one lacks, and can choose the wrong order."], "values": {"filled_shells": {"Ni 3d": {"electrons_per_atom": 8.8, "centre_eV": -1.9, "lower_mark_eV": -4.3, "upper_mark_eV": -0.5}, "Pt 5d": {"electrons_per_atom": 9.0, "centre_eV": -4.02, "lower_mark_eV": -6.4, "upper_mark_eV": -1.3}, "Si 3p": {"electrons_per_atom": 2.8, "centre_eV": -5.68, "lower_mark_eV": -8.1, "upper_mark_eV": -1.8}}, "states_at_the_fermi_level_per_eV_per_atom": 1.0, "mean_states_per_eV_per_atom_in_ranges_from_the_fermi_level": {"−1.5 to 0 eV": 1.4, "−0.3 to 0 eV": 0.94, "0 to 0.3 eV": 0.82, "0 to 1.5 eV": 0.49}, "shares_at_the_fermi_level_percent": {"Ni 3d": 61, "Pt 5d": 30, "Si 3p": 3, "the rest": 7}, "states_at_the_fermi_level_per_eV_per_atom_of_its_element": {"Ni 3d": 1.63, "Pt 5d": 0.59, "Si 3p": 0.22}}, "structure": {"cell": {"a": 3.866, "c": 14.087}, "sites": [["Ni", "2a", 0, 0, 0], ["Ni", "4e", 0, 0, 0.2487], ["Pt", "8g", 0, 0.5, 0.1215], ["Si", "2b", 0, 0, 0.5]], "relaxed_in": "r²SCAN", "starting_structure": "a calculated one from the Alexandria database"}, "ground_state": {"method": "r²SCAN", "program": "our DFT code", "energy_above_hull_meV_per_atom": 74, "magnetic_order": "ferromagnetic"}, "notes_on_the_results": {"notes": ["Within 1.5 eV of the Fermi level the density of states, per eV and atom and averaged over about 0.1 eV, is highest (1.96) at −1.45 eV. Within 1.5 eV of the Fermi level it is lowest (0.32) at the upper end of that range."]}, "run_times": {"this_property": ["Our DFT code, r²SCAN single point with density of states (8 atoms, 10×10×10 k-mesh, 18×18×18 k-mesh for the density of states, spin-polarised): 68 s on 16 vCPUs (AMD EPYC)."]}}